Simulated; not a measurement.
{"formula": "K3Ta2AsS11", "space_group": "Cc", "property": "each d shell's own U and V, and the gap and moments with them", "method": {"name": "linear response for U and V, starting from the crystal as relaxed in r²SCAN", "program": "dft", "settings": {"element": "Ta"}, "run_in": "PBEsol+U+V", "as_run": ["The DFT code calculated U and V by linear response in PBEsol, without spin and with no atom moved, and repeated that until they were self-consistent."], "by_quantity": ["band gap: PBEsol with its own U and V"], "in_general": "U, the repulsion within a d shell, and V, that with the ligands' p shells, come from their occupations' response to shifted levels, self-consistently in PBEsol, on the ground state's structure and magnetic order. A U belongs to its functional and orbitals, here the 2+ ions'. Gaps missed measured ones by 0.7 eV on average. A 3d oxide's valence top can be falsely O p, as in LiCoO₂. The DFT code calculates the states, their responses and each U and V. Our own scripts take means, gaps and orbitals' shares from its outputs, and the middle of any V that it gives only as a range.", "caveats": ["U and V are calculated, but the orbitals on which they act were chosen here partly for giving gaps nearer to some measured ones, perhaps including this crystal's."]}, "notes": ["The DFT code calculated U and V by linear response in PBEsol, without spin and with no atom moved, and repeated that until they were self-consistent."], "structure": {"cell": {"a": 14.444, "b": 12.679, "c": 9.607, "beta": 99.81}, "sites": [["K", "4a", 0, 0.0661, 0], ["K", "4a", 0.1236, 0.413, 0.7592], ["K", "4a", 0.2455, 0.0709, 0.6598], ["Ta", "4a", 0.1998, 0.23, 0.2801], ["Ta", "4a", 0.3892, 0.2914, 0.098], ["As", "4a", 0.4626, 0.1496, 0.8344], ["S", "4a", 0.0368, 0.1667, 0.6865], ["S", "4a", 0.0974, 0.3024, 0.0721], ["S", "4a", 0.1176, 0.3488, 0.4263], ["S", "4a", 0.1327, 0.0803, 0.3324], ["S", "4a", 0.2048, 0.2047, 0.0263], ["S", "4a", 0.3028, 0.4562, 0.0386], ["S", "4a", 0.3077, 0.4066, 0.2444], ["S", "4a", 0.3315, 0.2506, 0.4795], ["S", "4a", 0.3668, 0.1666, 0.3103], ["S", "4a", 0.4001, 0.3104, 0.844], ["S", "4a", 0.4066, 0.0993, 0.0324]], "relaxed_in": "r²SCAN", "starting_structure": "a measured one from the Crystallography Open Database"}, "values": {"mean_U_by_linear_response_in_eV": 2.87, "mean_V_to_the_ligands_by_linear_response_in_eV": 0.31, "band_gap_by_PBEsol+U+V_in_eV": 1.92, "largest_moment_of_an_atom_by_PBEsol+U+V_in_μB": 0, "d_share_of_the_valence-band_top_by_PBEsol+U+V_in_%": 2}, "notes_on_the_results": {"notes": ["U: Ta1 2.85 and Ta2 2.90 eV. V: Ta–S 0.53 to 0.57 eV at 2.22 Å and 0.17 eV at 2.86 Å, with 0.14 to 0.48 eV at lengths between.", "Raising the d levels of one Ta atom drives electrons out of its shell at 0.642 per eV with the potential held, and at 0.222 once the other electrons have responded, on average over the Ta atoms. U is roughly the difference of those two rates' reciprocals.", "Occupations of the natural d orbitals, out of 1: Ta1, 3.37 electrons, 0.39, 0.37, 0.36, 0.28 × 2 of each spin; Ta2, 3.33 electrons, 0.40, 0.37, 0.33, 0.28 × 2 of each spin.", "Band gap: U and V give 1.92 eV, the same U alone gives 1.86 eV, and plain PBEsol gives 1.81 eV.", "Within 0.3 eV of the k-mesh's band edges, the valence band is 90% S p and 3% As p, and the conduction band 48% S p, 20% As p, 13% Ta d and 19% other orbitals. Here d is counted on the 2+ ions' orbitals, and the other orbitals are all the rest, such as s bands and the other cations' empty shells."]}, "run_times": {"this_calculation": ["PBEsol+U+V self-consistent Hubbard parameters by DFPT with ground states and bands (34 atoms, 2 k-points, 2-point q-mesh): 19 min on 32 vCPUs (AMD EPYC)."]}}